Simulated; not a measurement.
{"formula": "ZnCrN2", "space_group": "Pna2_1", "property": "band gap", "method": {"name": "HSE06, without phonons or spin–orbit coupling", "program": "dft", "known_error": "In our tests on 44 magnetic insulators of 3d metals, HSE06 missed the measured gap, mostly an edge of absorption, by 0.7 eV on average, and was usually too wide."}, "notes": ["The least direct gap is taken within one spin.", "HSE06's band edges were sought on its k-mesh, at points where the ground state's bands lie at or near their edges, and where its own levels pointed to a narrower gap. So a place that symmetry doesn't fix is usually taken from those bands, and is only rough.", "HSE06 can open a false gap in a magnetic chalcogenide, pnictide or intermetallic compound of V, Cr, Fe, Co or Ni that is really a metal, or make a real gap far too wide: in one of our tests three times the measured one.", "Coordinates of k are in the reciprocal axes of the conventional cell.", "The remaining notes are on the crystal's structure and ground state.", "r²SCAN can give a metal moments that are too large, or that the real one lacks, and can choose the wrong order."], "caution": "The crystal's structure or ground state is in some doubt; see the notes after the results.", "values": {"band_gap_eV": 0.51, "gap_type": "indirect", "valence_top_at": "Γ", "conduction_bottom_at": "near k = (0.1, 0, 0)", "least_direct_gap_eV": 0.55, "least_direct_gap_at": "near k = (0.08, 0, 0)"}, "structure": {"cell": {"a": 5.511, "b": 6.328, "c": 5.162}, "sites": [["Zn", "4a", 0.0891, 0.122, 0], ["Cr", "4a", 0.076, 0.6268, 0.0025], ["N", "4a", 0.0667, 0.612, 0.641], ["N", "4a", 0.1007, 0.1394, 0.6058]], "relaxed_in": "r²SCAN", "starting_structure": "a calculated one from the Materials Project"}, "ground_state": {"method": "r²SCAN", "program": "dft", "energy_above_hull_meV_per_atom": 57, "band_gap_eV": 0.0, "magnetic_order": "ferromagnetic"}, "notes_on_the_results": {"notes": ["At their nearest, the two edges' k-points lie 0.11 Å⁻¹ apart.", "Both edges belong to the majority spin.", "The structure was relaxed as a metal's, since r²SCAN leaves it no gap.", "The remaining notes are on the crystal's structure and ground state.", "The ground state's bands, in r²SCAN, touch or overlap only slightly, and that functional can close a real gap."]}, "run_times": {"this_property": ["HSE06 single point with band energies, 4 runs (16 atoms, 108 k-points, spin-polarised): from 1.9 min (bands at 7 k-points) to 2.3 min (bands at 4 k-points) on 16 vCPUs (AMD EPYC), summing to 8.7 min.", "PBEsol+U single point, 4 runs (16 atoms, 3×3×3 k-mesh, spin-polarised): 8 to 24 s each on 4 vCPUs (AMD EPYC), summing to 66 s.", "PBEsol+U search for the lowest filling of the orbitals (16 atoms, 3×3×3 k-mesh, spin-polarised, light settings): 10 s on 4 vCPUs (AMD EPYC).", "HSE06 single point with band energies (16 atoms, 108 k-points, bands at 12 k-points, spin-polarised): 11 min on 16 vCPUs (AMD EPYC).", "Together these used 5.4 vCPU-hours."]}}